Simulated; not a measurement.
{"material": "amorphous C₇₇Si₁₇N₆ at 2.705 g/cm³", "family": "covalent amorphous films", "design": {"base": "C", "second": "Si", "second_percent": 17, "third": "N", "third_percent": 6, "fourth": null, "fourth_percent": 0, "packing": 88}, "nominal_atomic_percent": {"C": 77.0, "N": 6.0, "Si": 17.0}, "method": "One cell of this glass, which learned potentials quenched from the melt and DFT then relaxed. One cell's values scatter about the glass's. Springs hindered gas molecules from forming while it was hot, and where there is Si they also hinder any O from bonding to C or H. The density is an input. So fast a quench leaves far more dangling bonds than a real film has, and the composition may really crystallise or unmix. VASP then calculated the cells in r²SCAN+rVV10 at one k-point, without spin. A learned potential proposes how the ions follow a strain or a field, and directions in which it slides are pinned. That can leave one cell's modulus a fifth too high. The moduli are Voigt's averages, an upper bound. Neighbours are counted within 0.4 Å of the sum of their covalent radii but not across four-membered rings, and their means are over the atoms other than hydrogen. The mean bond length averages each kind of bond's median, and leaves out bonds to hydrogen. The formation energy is from the elements' crystals and molecules, with no correction. The electrons' responses are plain r²SCAN's. The spectrum is of independent electrons on a finer mesh, with the empty bands raised by HSE06's shift. The index is at 633 nm, from ε∞ in a finite field, with that spectrum's dispersion.", "check_against_measurements": {"summary": "Against measurements on deposited films, at their measured densities, this method's mean error, and its root-mean-square error in a change, were: Young's modulus 15% high and 31% (9 cases, and 4 with no value); index 31% high and 76% (10 cases, and 7 with no value); dielectric constant κ 4% low and 23% (13 cases, and 1 with no value). Over amorphous materials of all sorts, they were 1% high and 2% for 50 bond lengths, and 1% high and 13% for 53 coordination numbers. The index did no better than predicting no change. No formation energy or thermal conductivity was compared.", "properties": {"Young's modulus": {"bar": "missed, with an error in a change of 31%, against a bar of 22% and 143% for predicting no change", "least_change_taken_as_resolved": "37%"}, "dielectric constant κ": {"bar": "missed, with an error in a change of 23%, against a bar of 15% and 40% for predicting no change", "least_change_taken_as_resolved": "27%"}, "mean bond length": {"bar": "missed, with an error in a change of 2.7% among films, against a bar of 2% and 22% for predicting no change", "least_change_taken_as_resolved": "4%"}, "mean coordination number": {"bar": "missed, with an error in a change of 13% (15% among films), against a bar of 10% and 69% for predicting no change", "least_change_taken_as_resolved": "17%"}}, "failed": {"refractive index": "an error in a change of 76%, against a bar of 3.5% and 18% for predicting no change"}}, "caution": "Some of these results are doubtful; see the notes after them.", "atoms_in_the_cell": {"C": 77, "N": 6, "Si": 17}, "density_g_per_cm3": 2.705, "youngs_modulus_gpa": 310.014, "mean_coordination": 3.46, "mean_bond_length_angstrom": 1.64, "formation_energy_ev_per_atom": 0.395, "pressure_gpa": 4.177, "bulk_modulus_gpa": 202.781, "shear_modulus_gpa": 124.484, "hse06_gap_between_levels_at_gamma_ev": 0.569, "failures": ["It gave no response to a field. Its gap in r²SCAN is under 0.25 eV, which is too narrow for a finite field."], "structure_from_the_learned_potential": {"cubic_cell_side_angstrom": 9.699, "positions_angstrom": {"C": [[7.616, 5.802, 6.952], [7.849, 4.093, 8.718], [2.706, 6.185, 5.295], [6.038, 8.493, 4.033], [1.447, 1.839, 9.049], [7.684, 5.475, 8.353], [1.326, 2.271, 4.816], [6.791, 0.808, 7.423], [5.791, 3.797, 2.242], [6.51, 1.098, 6.073], [4.001, 5.144, 1.339], [5.322, 5.01, 1.806], [5.733, 7.4, 0.999], [0.588, 7.595, 6.02], [6.984, 8.864, 9.244], [5.059, 0.105, 0.562], [7.489, 8.503, 4.357], [7.298, 7.121, 6.396], [0.958, 9.188, 7.954], [8.563, 6.712, 2.15], [7.129, 1.852, 8.302], [1.597, 6.84, 8.86], [7.705, 6.4, 9.463], [7.812, 4.72, 5.987], [0.338, 1.518, 4.045], [9.549, 5.826, 4.394], [1.056, 3.99, 6.456], [8.422, 3.625, 0.27], [6.608, 0.301, 0.506], [0.784, 2.663, 6.165], [6.284, 8.098, 6.971], [1.612, 3.459, 3.889], [1.566, 6.142, 7.644], [0.414, 4.682, 1.971], [9.388, 7.099, 5.164], [7.295, 1.534, 9.667], [6.901, 2.357, 5.514], [0.867, 0.969, 8.024], [8.469, 5.967, 0.836], [6.627, 2.577, 4.135], [0.4, 1.43, 6.795], [9.658, 2.232, 2.857], [8.219, 2.24, 0.712], [4.96, 8.685, 1.625], [0.563, 3.458, 2.826], [7.383, 3.415, 6.388], [7.996, 7.589, 5.278], [8.865, 1.464, 1.876], [8.304, 5.046, 4.641], [6.942, 7.603, 0.095], [2.148, 6.088, 0.311], [6.819, 9.164, 7.895], [7.428, 3.127, 7.786], [1.734, 4.813, 1.032], [0.112, 6.103, 2.866], [7.457, 4.924, 3.542], [3.55, 6.3, 0.578], [7.925, 0.59, 2.621], [8.424, 9.455, 3.746], [5.982, 6.277, 2.116], [4.62, 7.064, 9.583], [8.993, 4.671, 1.007], [2.991, 4.327, 1.691], [6.859, 0.138, 1.972], [2.335, 8.911, 0.298], [7.338, 6.038, 2.625], [3.229, 6.921, 4.072], [0.026, 0.285, 5.986], [5.708, 9.34, 2.775], [6.669, 3.759, 3.374], [1.898, 6.98, 6.379], [1.551, 8.267, 8.926], [1.323, 4.708, 7.655], [0.363, 8.836, 6.701], [2.401, 7.447, 3.104], [9.411, 0.444, 4.6], [1.049, 7.284, 2.706]], "N": [[3.516, 2.377, 6.882], [0.092, 0.301, 1.436], [5.21, 2.584, 1.939], [2.802, 1.557, 1.785], [3.982, 2.101, 4.092], [3.725, 9.558, 5.743]], "Si": [[3.272, 1.652, 8.411], [1.423, 4.923, 4.937], [3.539, 3.993, 7.516], [5.114, 6.789, 3.958], [1.617, 0.791, 0.856], [3.02, 2.896, 2.863], [5.389, 1.504, 3.318], [3.06, 8.427, 6.902], [1.629, 3.709, 9.155], [5.501, 9.275, 5.633], [3.203, 7.984, 1.596], [4.906, 7.054, 7.729], [3.926, 9.132, 8.964], [9.448, 8.478, 2.304], [3.13, 1.513, 5.418], [4.408, 5.547, 5.969], [4.247, 1.756, 0.78]]}}, "structure_relaxed_by_dft": {"cubic_cell_side_angstrom": 9.699, "positions_angstrom": {"C": [[7.543, 5.783, 6.937], [7.829, 4.083, 8.718], [2.686, 6.175, 5.334], [6.021, 8.548, 4.044], [1.509, 1.831, 9.031], [7.635, 5.463, 8.351], [1.321, 2.271, 4.818], [6.795, 0.794, 7.418], [5.815, 3.822, 2.235], [6.525, 1.097, 6.057], [4.006, 5.159, 1.352], [5.343, 5.03, 1.798], [5.737, 7.422, 1.037], [0.573, 7.563, 6.017], [6.998, 8.857, 9.248], [5.095, 0.122, 0.566], [7.482, 8.462, 4.312], [7.269, 7.121, 6.38], [1.13, 9.172, 7.879], [8.575, 6.695, 2.11], [7.12, 1.85, 8.296], [1.54, 6.849, 8.91], [7.662, 6.37, 9.459], [7.785, 4.708, 5.998], [0.353, 1.49, 4.025], [9.558, 5.825, 4.37], [1.045, 3.986, 6.472], [8.441, 3.603, 0.243], [6.623, 0.296, 0.5], [0.763, 2.668, 6.162], [6.242, 8.096, 6.97], [1.598, 3.453, 3.88], [1.482, 6.135, 7.678], [0.419, 4.669, 1.962], [9.371, 7.065, 5.161], [7.306, 1.523, 9.66], [6.921, 2.353, 5.505], [0.95, 0.964, 7.987], [8.462, 5.938, 0.816], [6.66, 2.606, 4.128], [0.42, 1.416, 6.792], [9.671, 2.209, 2.831], [8.241, 2.218, 0.688], [4.976, 8.71, 1.64], [0.541, 3.447, 2.821], [7.402, 3.396, 6.385], [7.982, 7.573, 5.275], [8.897, 1.426, 1.847], [8.307, 5.055, 4.648], [6.95, 7.608, 0.111], [2.124, 6.108, 0.361], [6.81, 9.159, 7.889], [7.42, 3.115, 7.789], [1.735, 4.781, 1.044], [0.123, 6.075, 2.836], [7.412, 5.006, 3.594], [3.536, 6.325, 0.614], [7.958, 0.555, 2.601], [8.461, 9.399, 3.707], [5.98, 6.316, 2.144], [4.621, 7.099, 9.601], [9.008, 4.66, 0.97], [3.009, 4.334, 1.711], [6.885, 0.117, 1.967], [2.363, 8.911, 0.301], [7.325, 6.136, 2.681], [3.188, 6.965, 4.14], [0.045, 0.263, 5.974], [5.717, 9.373, 2.783], [6.662, 3.802, 3.394], [1.883, 6.952, 6.415], [1.556, 8.252, 8.964], [1.212, 4.728, 7.685], [0.388, 8.819, 6.666], [2.386, 7.451, 3.14], [9.421, 0.422, 4.577], [1.083, 7.241, 2.647]], "N": [[3.518, 2.37, 6.873], [0.125, 0.29, 1.397], [5.29, 2.587, 1.884], [2.837, 1.569, 1.769], [3.995, 2.132, 4.083], [3.67, 9.582, 5.74]], "Si": [[3.32, 1.638, 8.4], [1.412, 4.912, 4.94], [3.379, 3.986, 7.481], [5.084, 6.856, 3.988], [1.645, 0.797, 0.845], [3.016, 2.897, 2.867], [5.416, 1.536, 3.299], [2.93, 8.529, 6.92], [1.56, 3.689, 9.163], [5.469, 9.3, 5.632], [3.217, 8.003, 1.637], [4.851, 7.067, 7.725], [3.997, 9.069, 9.009], [9.466, 8.446, 2.248], [3.116, 1.536, 5.399], [4.38, 5.541, 6.037], [4.286, 1.764, 0.775]]}}, "notes_on_the_results": {"known_limit": "A later test found that the cells of amorphous C₇₇Si₁₇N₆ at 2.705 g/cm³ (a packing of 88) have partly unmixed. On average, C is 95% of the atoms in a cell's richer half and 55% in the other, where a random mix would give about 84% and 70%. The means over the cells may therefore depend on their size, and needn't be a uniform film's. "}, "run_times": ["melt and quenches on learned NEPs in LAMMPS, and an anneal on PET-MAD-S 1.6, 6 runs (100 atoms): 4,160 to 6,567 s each on 4 vCPUs (AMD EPYC, Intel Xeon).", "r²SCAN+rVV10 relaxation in VASP, 4 runs (100 atoms): 226 to 624 s each on 16 vCPUs (AMD EPYC, Intel Xeon).", "a step, with no result, 4 runs: 31 to 5,504 s each on 16 vCPUs (AMD EPYC).", "r²SCAN+rVV10 elastic constants in VASP, 4 runs (100 atoms): 557 to 746 s each on 16 vCPUs (AMD EPYC).", "HSE06 levels in VASP, 4 runs (100 atoms): 64 to 517 s each on 16 vCPUs (AMD EPYC, Intel Xeon).", "r²SCAN optical spectrum in VASP, 4 runs (100 atoms): 173 to 425 s each on 16 vCPUs (AMD EPYC, Intel Xeon)."]}